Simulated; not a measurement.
{"formula": "TlYMo2O8", "space_group": "P-3m1", "property": "band gap", "method": {"name": "HSE06, without phonons or spin–orbit coupling, but for the values that name the coupling", "program": "dft"}, "notes": ["The change that spin–orbit coupling makes to the gap is from HSE06 made self-consistent with it."], "caution": "The crystal's structure or ground state is in some doubt; see the notes after the results.", "values": {"band_gap_eV": 5.07, "gap_type": "direct", "valence_top_at": "A", "conduction_bottom_at": "A", "least_direct_gap_eV": 5.07, "band_gap_with_spin_orbit_eV": 5.03, "least_direct_gap_with_spin_orbit_eV": 5.03}, "structure": {"cell": {"a": 5.976, "c": 7.553}, "sites": [["Tl", "1a", 0, 0, 0], ["Y", "1b", 0, 0, 0.5], ["Mo", "2d", "1/3", "2/3", 0.2399], ["O", "2d", "1/3", "2/3", 1.0122], ["O", "6i", 0.1705, 0.8295, 0.3167]], "relaxed_in": "r²SCAN", "starting_structure": "a calculated one from the Open Quantum Materials Database"}, "ground_state": {"method": "r²SCAN", "program": "dft", "energy_above_hull_meV_per_atom": 20, "band_gap_eV": 4.22, "band_gap_with_spin_orbit_eV": 4.18, "magnetic_order": "none"}, "notes_on_the_results": {"notes": ["The remaining notes are on the crystal's structure and ground state.", "The crystal lies 20 meV per atom above another structure of this formula, one built by analogy with a form of TlNdMo₂O₈, in space group P4/nnc."], "on_the_method": {"known_error": "In our tests on 35 oxides of early transition metals to which it gave over 4 eV, HSE06's gap was always wider than the measured one, mostly an edge of absorption, by 1.0 eV on average."}}, "run_times": {"this_property": ["HSE06 single point with band energies (12 atoms, 36 k-points, bands at 3 k-points): 28 s on 16 vCPUs (Intel Xeon).", "HSE06 single point (12 atoms, 18 k-points): 7 s on 16 vCPUs (Intel Xeon).", "HSE06+SOC single point (12 atoms, 18 k-points): 25 s on 16 vCPUs (Intel Xeon).", "Together these used 16 vCPU-minutes."]}}